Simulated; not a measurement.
{"formula": "V3GaAl", "space_group": "C2/m", "property": "electric field gradients and quadrupole couplings", "method": {"name": "r²SCAN", "program": "dft", "known_error": "In our tests on 74 crystals, none a known magnet or with a U, 83 quadrupole couplings lay typically 10% from the measured ones, but small ones can be far off, and in four salts with nearly degenerate d orbitals Fe's Mössbauer splittings were mostly 1.6 to 3 times too large."}, "notes": ["The gradients are for atoms at rest. Vzz is the tensor's principal value of largest size. A coupling is the size of eQVzz/h, for the isotope's tabulated quadrupole moment Q (Stone, IAEA, INDC(NDS)-0833, 2021). A site's number counts its element's sites in the structure's order.", "The gradients are those of the magnetic state, whose order, uneven filling of the orbitals or slight distortion can give a site a gradient or an asymmetry that the structure's symmetry forbids. Where it makes a site's atoms differ, the largest is given. An NQR line leaves out the hyperfine field of that order, which would split it.", "The remaining notes are on the crystal's structure and ground state.", "r²SCAN can give a metal moments that are too large, or that the real one lacks, and can choose the wrong order.", "r²SCAN's large moments on V made several metals' volumes over 5% too large in our tests."], "caution": "Some of these results are doubtful; see the notes after them.", "values": {"sites": {"V1": {"Vzz_1e21_V_per_m2": -2.02, "asymmetry": 0.76, "isotope": "51V", "quadrupole_coupling_size_MHz": 2.54, "highest_NQR_line_MHz": 0.51}, "V2": {"Vzz_1e21_V_per_m2": -2.96, "asymmetry": 0.76, "isotope": "51V", "quadrupole_coupling_size_MHz": 3.73, "highest_NQR_line_MHz": 0.749}, "V3": {"Vzz_1e21_V_per_m2": 4.68, "asymmetry": 0.3, "isotope": "51V", "quadrupole_coupling_size_MHz": 5.88, "highest_NQR_line_MHz": 1.25}, "Ga": {"Vzz_1e21_V_per_m2": 5.97, "asymmetry": 0.64, "isotope": "69Ga", "quadrupole_coupling_size_MHz": 24.7, "highest_NQR_line_MHz": 13.2}, "Al": {"Vzz_1e21_V_per_m2": -1.86, "asymmetry": 0.02, "Vzz_axis": "at 33° to its shortest bond (to V)", "isotope": "27Al", "quadrupole_coupling_size_MHz": 6.59, "highest_NQR_line_MHz": 1.98}}}, "structure": {"cell": {"a": 12.328, "b": 4.46, "c": 5.312, "beta": 100.33}, "sites": [["V", "4i", 0.0051, 0, 0.2555], ["V", "4i", 0.2051, 0, 0.5734], ["V", "4i", 0.4049, 0, 0.8624], ["Ga", "4i", 0.4026, 0, 0.3691], ["Al", "4i", 0.2009, 0, 0.0766]], "relaxed_in": "r²SCAN", "starting_structure": "a calculated one from the Alexandria database"}, "ground_state": {"method": "r²SCAN", "program": "dft", "energy_above_hull_meV_per_atom": 53, "magnetic_order": "antiferromagnetic"}, "notes_on_the_results": {"notes": ["By Löwdin's projections, Al's p orbital along the axis of Vzz holds 0.92 electrons, and the two across it 0.80 each on average. These counts move charge from anions to cations, so they compare only between sites with like neighbours, and to about 0.03 electron. In our tests an imbalance of under 0.2 electron followed the gradient poorly.", "At V1, V2, V3 and Ga, a coarser mesh of k-points may change the gradient by up to a quarter, or by 0.04 × 10²¹ V/m² where it is small."]}, "run_times": {"this_property": ["r²SCAN single point with electric field gradients, 2 runs (20 atoms, spin-polarised): 38 s (300 k-points) and 99 s (756 k-points) on 16 vCPUs (AMD EPYC).", "r²SCAN single point (20 atoms, 300 k-points, spin-polarised): 66 s on 16 vCPUs (AMD EPYC).", "Together these used 54 vCPU-minutes."]}}